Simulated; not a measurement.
{"material": "amorphous Al₅₇Si₃₆P₇ oxide", "nominal_atomic_percent": {"Al": 20.73, "O": 63.64, "P": 2.55, "Si": 13.09}, "how_its_cells_were_made": "The learned potential PET-MAD-S 1.6 cooled 6 melts of about 99 atoms (starting temperature 3800 to 4400 K) at 84 to 97 K/ps, with its pressure corrected to DFT's, to 45% of their starting temperature, and then to 300 K in a few ps. VASP, in r²SCAN+rVV10 without spin, then relaxed each glass's atoms and volume at 0 K. Springs kept the hot anions from pairing. So fast a quench leaves more disorder than a real glass has, and the composition may really crystallise or unmix.", "cell": "Number 1 of 6. One cell's values scatter about the glass's.", "atoms_in_the_cell": {"Al": 21, "O": 65, "P": 3, "Si": 13}, "structure": {"method": "A learned potential's quench, last relaxed in r²SCAN+rVV10 by our DFT code.", "cubic_cell_side_angstrom": 10.872, "positions_angstrom": {"Al": [[10.35, 7.1, 1.0], [10.1, 7.57, 4.52], [9.98, 3.01, 5.16], [9.92, 9.68, 9.83], [10.09, 1.96, 10.24], [4.84, 2.74, 6.9], [7.25, 7.13, 5.48], [10.44, 10.31, 1.52], [6.49, 4.53, 1.38], [7.65, 7.04, 2.51], [3.47, 5.75, 7.5], [3.09, 0.31, 6.18], [9.72, 0.63, 7.34], [7.77, 7.64, 10.38], [0.76, 5.74, 9.15], [4.79, 5.17, 5.21], [2.63, 2.5, 10.09], [7.2, 10.36, 9.24], [0.13, 5.18, 6.57], [3.42, 8.2, 6.3], [7.64, 4.73, 6.7]], "O": [[10.74, 1.69, 4.31], [0.11, 9.01, 4.12], [4.33, 4.37, 6.75], [6.81, 5.59, 2.66], [3.87, 6.6, 5.75], [7.79, 4.53, 8.44], [6.62, 0.24, 1.9], [6.26, 9.53, 8.05], [7.35, 1.81, 3.99], [0.87, 0.23, 2.33], [0.14, 5.67, 0.14], [1.73, 5.51, 7.52], [6.57, 2.95, 6.31], [2.36, 2.8, 8.36], [3.54, 7.65, 7.97], [1.87, 0.06, 4.84], [2.34, 2.2, 3.45], [0.29, 6.0, 4.92], [7.73, 4.56, 0.06], [6.71, 8.46, 2.12], [0.57, 3.36, 6.38], [10.7, 2.97, 0.64], [8.91, 9.94, 2.25], [6.58, 0.3, 6.02], [1.11, 4.69, 2.37], [6.29, 8.53, 5.59], [4.87, 1.55, 8.12], [7.88, 6.66, 7.09], [4.27, 9.83, 6.22], [10.7, 10.57, 6.34], [1.83, 8.75, 6.1], [10.61, 8.78, 0.49], [6.12, 3.24, 9.59], [1.59, 7.21, 9.66], [4.35, 5.49, 9.06], [8.51, 2.5, 9.72], [9.86, 4.07, 3.72], [10.34, 6.23, 7.94], [9.98, 0.31, 10.87], [0.15, 4.07, 8.95], [3.82, 1.86, 5.65], [8.82, 10.61, 8.56], [10.7, 1.7, 8.4], [4.06, 7.46, 10.56], [2.34, 0.2, 7.73], [9.27, 4.43, 6.16], [7.64, 9.41, 10.77], [6.39, 0.69, 10.07], [9.02, 8.07, 9.09], [10.44, 6.7, 2.74], [8.85, 1.73, 6.17], [2.9, 9.6, 9.67], [6.49, 5.52, 5.5], [6.34, 6.85, 9.84], [8.37, 7.29, 4.14], [9.77, 8.08, 6.26], [5.1, 5.32, 0.56], [0.55, 9.86, 8.92], [2.15, 3.95, 0.04], [4.28, 3.98, 4.07], [1.75, 0.89, 10.1], [4.85, 1.45, 3.34], [6.39, 2.87, 1.74], [4.14, 1.98, 10.65], [8.58, 7.02, 0.92]], "P": [[1.85, 10.62, 9.1], [7.6, 3.71, 9.69], [4.98, 6.22, 10.23]], "Si": [[5.94, 9.77, 6.51], [6.33, 1.62, 2.69], [3.81, 2.45, 4.04], [0.82, 2.99, 7.97], [7.45, 9.78, 1.62], [2.95, 7.97, 9.46], [7.32, 1.67, 5.59], [0.75, 9.71, 5.4], [10.87, 5.24, 3.42], [0.79, 4.24, 0.81], [1.15, 1.11, 3.63], [5.35, 1.78, 9.65], [9.26, 7.36, 7.59]]}}, "density": {"method": "The volume that VASP's r²SCAN+rVV10 gave after the learned potential's quench.", "known_error": "It was 4% from the measured density (root mean square) in 45 oxide glasses and dense films.", "g_per_cm3": 2.67}, "thermal_conductivity": {"method": "Calculated by the harmonic theory of Allen and Feldman, in r²SCAN+rVV10 without spin, by our plane-wave PAW DFT code. That relaxed the cell's atoms again at its volume, to 0.003 eV/Å, and found its force constants by perturbation theory, at 500 eV and Γ. They were interpolated to 4×4×4 wavevectors, with the long-ranged forces of the Born charges. A mode's diffusivity sums its couplings to the others by the heat flux, and we gave that sum's delta function a Gaussian's standard deviation of 1.5 meV, which is four spacings of the lower half of the modes. The modes have Bose–Einstein statistics, and the structure is frozen at every temperature. Anharmonicity, the long free paths of sound waves, any electrons' heat and a film's interfaces are left out.", "known_error": "It usually reads low, and it failed its check on films. For about 55 bulk oxide glasses at room temperature, it gave a median 0.8 of the measured value, and 0.65 to 1.1 for eight in ten. About a quarter of those were measured as diffusivities, which we multiplied by our own heat capacities. For 19 oxide and nitride films the median was 0.8 too, but that range was 0.5 to 1.6, and it predicted the changes between one laboratory's films no better than assuming none. In–Zn and In–Ga–Zn oxides read 0.45 to 0.75, and no oxide of Hf or Zr could be checked. Other temperatures are nearly unchecked, and the cold values can be much lower still, as Si₃N₄'s was at 100 K.", "at_300_k_w_per_m_k": 1.06, "along_x_y_and_z_at_300_k_w_per_m_k": [0.97, 1.23, 0.967], "by_temperature_w_per_m_k": {"100 K": 0.468, "150 K": 0.688, "200 K": 0.85, "250 K": 0.968, "300 K": 1.06, "400 K": 1.17, "500 K": 1.24, "600 K": 1.29}}, "dielectric_response": {"method": "Perturbation theory in r²SCAN+rVV10 by our DFT code, on a shifted 2×2×2 mesh, with the ions' part from the harmonic modes at Γ. One soft mode can dominate that part in a cell.", "known_error": "These weren't themselves checked against measurements. In 356 oxide cells both constants were a median 2% above those of a method in VASP, whose static constant erred by about 25% against measured oxides. That one was 1.6 to 1.8 times too high for five of nine films with much La or Zr, and only 0.4 to 0.6 of the four highest measured constants, those of Nb₂O₅, SrTa₂O₆, LaLuO₃ and a bismuth borate.", "electronic_dielectric_constant": 2.44, "static_dielectric_constant": 5.75, "mean_born_charges_e": {"Al": 2.75, "O": -1.68, "P": 3.52, "Si": 3.15}}, "run_times": ["r²SCAN+rVV10 relaxation, perturbation theory with a field and Allen–Feldman sums in our DFT code (102 atoms): 339 s on 16 vCPUs (AMD EPYC)."]}